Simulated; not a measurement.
{"series": "on amorphous SiO₂ with 4.1 OH per nm²: SiH₂(NMe₂)₂ loses one NMe₂ after another, the first as it arrives from the gas", "what_changes": "the number of ligands already lost", "about": "These values are gathered from the members' own records, and the series may have further members that aren't given here. A pair of members is compared in the methods that have both. The methods disagree on it if two put it in opposite orders, each by more than any stated margin, and it's otherwise too close to tell if one is within that margin. Signs are counted likewise. A percentage is null where the mean size is within the margin. Agreement between methods doesn't show that they're right.", "quantities": [{"quantity": "the reaction energy, in eV", "methods_and_checks": ["Plane-wave PAW DFT on slabs in VASP 6.6.1, with no zero-point terms. A learned potential proposed the structures, r²SCAN+rVV10 converged them, and any other method is a single point on those. This sort of step missed our check against measurements. Against 4 measured apparent activation energies, of silanes with silica's OH and of water with Al–CH₃, with zero-point terms added, r²SCAN+rVV10 was off by 0.27 eV on average (31% of their mean size), and too low in 2. On the same structures the error was 0.26 eV (30%) in HSE06-D3(BJ), 0.28 eV (33%) in rev-vdW-DF2, 0.48 eV (56%) in RPBE. Of 5 differences over 0.3 eV between those cases, r²SCAN+rVV10 had the right sign in 3, and was off by 0.45 eV (55%) on average. One reference was measured in supercritical CO₂, and one is our slope through two measured rates. No barrier of a metal precursor, or on a nitride, was checked. As a rough test of energies, one molecule's ligand exchanges in r²SCAN+rVV10 released this share of a whole cycle's measured heat, which includes the film's condensation: 72% for Al₂O₃. These checks, and any counts of repeated searches, are from calculations in our DFT code, another code. On our DFT code's structures for 81 cases, VASP's barriers and energies differed from that code's by a mean 0.016 eV in r²SCAN+rVV10 (1.4% of their mean size), by 0.009 eV or less in HSE06-D3(BJ) and RPBE (under 1%), and by 0.031 eV in rev-vdW-DF2 (3%). In the 38 quickest of 64 cases that were repeated whole, r²SCAN+rVV10's values differed by a median 0.013 eV (1%). But three of those searches ended with another path or site, and had values up to fourfold, or 1.5 eV, apart. RPBE has no dispersion term, so can put a state that dispersion binds, as it does a large adsorbed molecule, far too high. The methods' agreement is therefore also counted without it. A value “on a cluster” is a hybrid's on the slab, corrected to the named method on a cluster that is cut from it, and so isn't independent of that hybrid's."], "members": [{"member": "0", "note": "Its own record lists a doubt. It lies at whichever site of one amorphous patch its own search chose, so a difference from another member can be that of their sites.", "r²SCAN+rVV10": -1.19, "HSE06-D3(BJ)": -1.2, "rev-vdW-DF2": -1.15, "RPBE": -0.7}, {"member": "1", "note": "Its first exchange was kept to paired silanols, and so may be at another site than that exchange's own record has. It lies at whichever site of one amorphous patch its own search chose, so a difference from another member can be that of their sites.", "r²SCAN+rVV10": 0.23, "CCSD(T) on a cluster": 0.19, "HSE06-D3(BJ)": 0.25, "rev-vdW-DF2": 0.27, "RPBE": -0.18, "ωB97M-V on a cluster": 0.22}], "agreement": {"margin": 0.03, "all methods but RPBE and CCSD(T) on a cluster and ωB97M-V on a cluster": {"on_each_member's_sign": {"agree": 2, "disagree": 0}, "on_each_pair's_order": {"agree": 1, "disagree": 0}}, "all methods": {"on_each_member's_sign": {"agree": 1, "disagree": 1}, "on_each_pair's_order": {"agree": 1, "disagree": 0}}, "HSE06-D3(BJ) against r²SCAN+rVV10": {"on_each_member's_sign": {"agree": 2, "disagree": 0}, "on_each_pair's_order": {"agree": 1, "disagree": 0}, "mean_difference": 0.005, "mean_absolute_difference_as_percent_of_the_mean_size": 2.1, "mean_absolute_difference_in_changes_between_members_as_percent_of_their_mean_size": 2.1}, "rev-vdW-DF2 against r²SCAN+rVV10": {"on_each_member's_sign": {"agree": 2, "disagree": 0}, "on_each_pair's_order": {"agree": 1, "disagree": 0}, "mean_difference": 0.04, "mean_absolute_difference_as_percent_of_the_mean_size": 5.6, "mean_absolute_difference_in_changes_between_members_as_percent_of_their_mean_size": 0.0}, "RPBE against r²SCAN+rVV10": {"on_each_member's_sign": {"agree": 1, "disagree": 1}, "on_each_pair's_order": {"agree": 1, "disagree": 0}, "mean_difference": 0.04, "mean_absolute_difference_as_percent_of_the_mean_size": 63.4, "mean_absolute_difference_in_changes_between_members_as_percent_of_their_mean_size": 63.4}}}]}